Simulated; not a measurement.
{"formula": "SrTi3(BO3)4", "space_group": "C2", "property": "dielectric response", "method": {"name": "r²SCAN+U (U = 1.4 eV on Ti) finite displacements for the vibrations and the Born charges, by forces and Berry phases, and HSE06 perturbation theory for the electronic permittivity, at 0 K, in its magnetic order", "program": "dft", "known_error": "In our tests of this method on magnetic insulators in which HSE06 gave a value, most of them with a U, the electronic permittivity was typically 5% from the measured one (12 crystals, whose mean errors reached 10%), and the static one typically 7% (15, many measured at room temperature, whose mean errors reached 21%)."}, "notes": ["Perturbation theory here doesn't take r²SCAN with spin, so the electronic permittivity is HSE06's, on the same structure.", "The indices and the reflectance, at normal incidence, hold well below the gap and above the vibrations, and the polarisability is by Clausius and Mossotti's relation. A single permittivity is a mean over directions, and the single index and the reflectance follow from the mean electronic permittivity. The principal indices are listed lowest first, and the birefringence is their spread.", "Tensors have x along a and y in the plane of a and b, and a Born tensor is that of the atom at its site's listed position, with a row for each direction of the field. An element's sites are numbered in the structure's order.", "The listed frequencies are harmonic, at Γ and transverse, with each degenerate set given once. Stability away from Γ wasn't calculated.", "The static permittivity is for a cell that keeps its shape, so it leaves out any part from a piezoelectric strain.", "The remaining notes are on the crystal's structure and ground state.", "r²SCAN+U can choose the wrong magnetic order, or give one to a crystal that really has none.", "A U can give moments to a compound with one d electron that really has none, as it does the metal SrVO₃, and VO₂, whose ions really pair.", "With a U, an order of the d orbitals can distort a crystal far more than it really does."], "caution": "Some of these results are doubtful; see the notes after them.", "structure": {"cell": {"a": 7.695, "b": 9.563, "c": 6.2, "beta": 112.9}, "sites": [["Sr", "2a", 0, 0, 0], ["Ti", "2a", 0, 0.438, 0], ["Ti", "4c", 0.226, 0.7671, 0.5553], ["B", "2b", 0, 0.0463, 0.5], ["B", "2b", 0, 0.4902, 0.5], ["B", "4c", 0.2194, 0.7152, 0.0607], ["O", "2b", 0, 0.6319, 0.5], ["O", "2b", 0, 0.9011, 0.5], ["O", "4c", 0.0602, 0.4176, 0.3464], ["O", "4c", 0.096, 0.1143, 0.3881], ["O", "4c", 0.1761, 0.7917, 0.2141], ["O", "4c", 0.1886, 0.5717, 0.0341], ["O", "4c", 0.1962, 0.2786, 0.0763]], "relaxed_in": "r²SCAN+U (U = 1.4 eV on Ti)", "starting_structure": "a calculated one from the Alexandria database"}, "values": {"static_permittivity": 14.1, "electronic_permittivity": 3.81, "ionic_permittivity": 10.3, "refractive_index": 1.95, "principal_refractive_indices": [1.902, 1.959, 1.991], "birefringence": 0.089, "reflectance_below_the_gap": 0.104, "electronic_polarisability_Å3_per_formula_unit": 24.2, "static_permittivity_tensor": [[13.9, 0, 1.6], [0, 13.7, 0], [1.6, 0, 14.7]], "electronic_permittivity_tensor": [[3.63, 0, -0.04], [0, 3.96, 0], [-0.04, 0, 3.83]], "born_charges_e": [{"site": "Sr", "mean": 2.62, "tensor": [[2.63, 0, 0.06], [0, 2.65, 0], [0.11, 0, 2.59]]}, {"site": "Ti1", "mean": 5.92, "tensor": [[5.55, 0, 0.42], [0, 5.99, 0], [0.98, 0, 6.2]]}, {"site": "Ti2", "mean": 3.6, "tensor": [[4.02, -0.63, 0.14], [-0.58, 3.48, -0.31], [0.24, -0.26, 3.31]]}, {"site": "B1", "mean": 2.57, "tensor": [[2.66, 0, -1.07], [0, 3.46, 0], [-0.9, 0, 1.58]]}, {"site": "B2", "mean": 2.7, "tensor": [[2.01, 0, -1.36], [0, 3.53, 0], [-2.0, 0, 2.57]]}, {"site": "B3", "mean": 2.73, "tensor": [[2.29, 1.07, -1.02], [0.54, 3.64, 0.07], [-1.2, 0.71, 2.26]]}, {"site": "O1", "mean": -2.18, "tensor": [[-2.23, 0, -0.1], [0, -3.25, 0], [-0.4, 0, -1.07]]}, {"site": "O2", "mean": -2.22, "tensor": [[-2.25, 0, -0.12], [0, -3.25, 0], [-0.14, 0, -1.16]]}, {"site": "O3", "mean": -2.2, "tensor": [[-1.89, 0.63, 0.84], [0.94, -1.93, -0.45], [0.51, -0.08, -2.78]]}, {"site": "O4", "mean": -2.16, "tensor": [[-2.41, -1.12, 0.32], [-1.16, -2.48, -0.06], [0.33, 0.17, -1.58]]}, {"site": "O5", "mean": -2.11, "tensor": [[-1.5, 0.16, 0.4], [0.44, -1.78, -0.36], [0.74, -0.33, -3.04]]}, {"site": "O6", "mean": -2.35, "tensor": [[-2.44, -1.36, -0.11], [-1.55, -3.47, -0.3], [-0.26, -0.54, -1.13]]}, {"site": "O7", "mean": -2.23, "tensor": [[-2.26, 0.96, 0.51], [0.81, -2.03, -0.02], [0.82, -0.45, -2.41]]}], "infrared_active_frequencies_cm-1": [74, 90, 105, 136, 159, 160, 169, 188, 194, 194, 202, 218, 230, 237, 250, 251, 270, 279, 280, 297, 312, 316, 331, 352, 359, 372, 375, 390, 410, 415, 427, 429, 474, 565, 577, 603, 614, 616, 648, 669, 670, 675, 724, 726, 733, 944, 967, 981, 1010, 1124, 1138, 1146, 1210, 1259, 1308, 1328, 1337], "permittivity_that_each_adds": [0.54, 0.16, 0.69, 0.08, 0.05, 0.69, 0.05, 0.72, 0.04, 0.12, 0.09, 0.28, 0.34, 0.01, 0.65, 0.06, 0.33, 0.11, 0.32, 0.12, 0.23, 0.36, 0.01, 0.24, 0.02, 0.4, 0.18, 0.39, 0.96, 0.29, 0.15, 0.44, 0.01, 0.01, 0.0, 0.0, 0.0, 0.0, 0.01, 0.0, 0.01, 0.22, 0.0, 0.05, 0.0, 0.0, 0.01, 0.01, 0.01, 0.22, 0.17, 0.01, 0.15, 0.07, 0.02, 0.16, 0.03], "other_optical_frequencies_cm-1": [], "highest_polar_longitudinal_frequency_cm-1": 1460}, "ground_state": {"method": "r²SCAN+U", "program": "dft", "energy_above_hull_meV_per_atom": 14, "magnetic_order": "antiferromagnetic", "kind_of_order_is_decided_in_this_method": false}, "notes_on_the_results": {"notes": ["Of the 10.3 that the ions add to the mean permittivity, 0.96 comes from the vibration at 410 cm⁻¹ (kinetic energy 65% O and 33% Ti). The lowest vibration that adds 0.1 or more is at 74 cm⁻¹ (46% Sr, 37% O and 15% Ti), and adds 0.54. The polar vibrations' mean frequency, weighted by what each adds and taken over inverse squares, is 184 cm⁻¹.", "The lowest optical vibration's kinetic energy is 46% Sr, 37% O and 15% Ti, and the highest one's 73% B and 27% O.", "Where the gap without exact exchange is narrow or closed, as it is here, HSE06's electronic permittivity can be far off.", "For comparison, the crystal was relaxed again and calculated wholly in PBEsol, with a U of 4 eV on Ti. Its volume there is 0.3% larger. Its gap on the k-mesh is then 1.64 eV. That gives a mean electronic permittivity of 4.02 and a static one of 13.5, with the lowest vibration at 71 cm⁻¹. That relaxation, and any run in PBEsol with phonons or Berry phases, count in this record's times, but not in its values.", "The remaining notes are on the crystal's structure and ground state.", "The crystal's relaxation began in space group R32 with 20 atoms in the primitive cell, and didn't keep that symmetry.", "Against the structure on which the magnetic orders were first compared, the lowest one's relaxation strains the crystal by up to 1.5% and shifts atoms by up to 0.10 Å."]}, "run_times": {"this_property": ["r²SCAN+U finite-difference Γ-point phonons with their ground state (40 atoms, 96 k-points, spin-polarised): 2.9 h on 16 vCPUs (Intel Xeon).", "r²SCAN+U single point with Berry-phase polarisation, 67 runs (40 atoms, 144 k-points, spin-polarised): 1.8 to 9.2 min each on 16 vCPUs, summing to 6.0 h.", "HSE06 single point (40 atoms, 24 k-points, spin-polarised): 42 min on 16 vCPUs (Intel Xeon).", "HSE06 DFPT permittivity and Born charges with their ground state (40 atoms, 24 k-points, further k-points of its own for the field's response, spin-polarised): 24 min on 32 vCPUs (Intel Xeon).", "PBEsol+U single point, 2 runs (40 atoms, 24 k-points, spin-polarised): 28 to 42 s each on 4 vCPUs (Intel Xeon).", "PBEsol+U single point (40 atoms, 96 k-points, spin-polarised): 74 s on 16 vCPUs (Intel Xeon).", "PBEsol+U search for the lowest filling of the orbitals (40 atoms, 9 k-points, spin-polarised, light settings): 2.9 min on 4 vCPUs (Intel Xeon).", "PBEsol+U relaxation (40 atoms, 24 k-points, spin-polarised, 8 steps): 52 s on 16 vCPUs (Intel Xeon).", "PBEsol+U single point with band energies, 3 runs (40 atoms, 96 k-points, spin-polarised): from 87 s (bands at 29 k-points) to 1.8 min (bands at 16 k-points) on 16 vCPUs (Intel Xeon), summing to 4.8 min.", "PBEsol+U DFPT Γ-point phonons, permittivity and Born charges with their ground state (40 atoms, 45 k-points, 96-point k-mesh for the field's response in a reduced basis, spin-polarised): 2.9 h on 16 vCPUs (AMD EPYC).", "Together these used 214 vCPU-hours."]}}